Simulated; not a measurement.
{"formula": "GaAs", "space_group": "F-43m", "property": "the elastic constants, and the bulk, shear and Young's moduli", "method": {"name": "small strains, starting from the crystal as relaxed in MS2", "program": "VASP 6.6.1", "run_in": "MS2", "as_run": ["VASP strained the relaxed crystal, in MS2."], "in_general": "The cell is strained slightly along each independent direction, its atoms are relaxed, and the elastic constants are read from the stresses, in the ground state's own method and magnetic order. The moduli are Hill's means for a dense polycrystal at 0 K. They say how a perfect crystal gives at first, and nothing of when it yields or breaks. Our DFT code, VASP or ABINIT gives the forces and stresses, and our own scripts fit the constants to them. Outside our DFT code they also relax the atoms, and they correct VASP's stress for its cutoff."}, "notes": ["VASP strained the relaxed crystal, in MS2."], "values": {"bulk_modulus_in_GPa": 70, "shear_modulus_in_GPa": 47, "Young's_modulus_in_GPa": 116}, "structure": {"cell": {"a": 5.657}, "sites": [["Ga", "4a", 0, 0, 0], ["As", "4c", 0.25, 0.25, 0.25]], "relaxed_in": "MS2", "starting_structure": "a measured one from the Crystallography Open Database"}, "notes_on_the_results": {"notes": ["Elastic constants in GPa (atoms relaxed under strains of about 1%): C₁₁ = 114, C₁₂ = 48.8, C₄₄ = 60.6.", "A polycrystal, by Hill's mean: bulk modulus 70.5 GPa, shear modulus 47.2 GPa, Young's modulus 116 GPa, Poisson's ratio 0.23."]}, "run_times": {"this_calculation": ["The learned potential PET-OMat, finite-difference Hessian to precondition DFT's relaxation, 2 runs (2 atoms): 8 to 10 s each on 4 vCPUs (AMD EPYC).", "VASP, MS2 relaxation in a fixed cell for the elastic constants, 2 runs (2 atoms, 10×10×10 k-mesh, 2 steps): 2.2 to 2.5 min each on 16 vCPUs.", "Together these used 78 vCPU-minutes."]}}